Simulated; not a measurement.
{"formula": "Y2Si2O7", "space_group": "P2_1/c", "property": "large polarons", "method": {"name": "r²SCAN, by Fröhlich's model and Feynman's solution of it, from the band masses, the Born charges and the vibrations at Γ", "program": "dft", "known_error": "In our tests on six simple semiconductors and halides, the electrons' coupling lay within 20% of the value that follows from measurements in five (listed by Devreese, arXiv:cond-mat/0004497) and was half of it in CuCl (whose measured phonon we took from memory), and holes, edges of d or f bands and compounds of Pb, Bi or Po weren't tested."}, "notes": ["Masses are in electron masses, at the polar phonons' energy from each band edge, and α is the Fröhlich coupling. The model leaves out short-range forces, which can trap a carrier whatever its α.", "Here k is in the reciprocal vectors of the cell that is given.", "The remaining notes are on the crystal's structure and ground state.", "The gap in r²SCAN is typically 20 to 30% too narrow, by our tests."], "structure": {"cell": {"a": 4.701, "b": 10.852, "c": 5.594, "beta": 96.08}, "sites": [["Y", "4e", 0.388, 0.1507, 0.5927], ["Si", "4e", 0.1404, 0.6118, 0.3566], ["O", "2a", 0, 0, 0], ["O", "4e", 0.1179, 0.2018, 0.2512], ["O", "4e", 0.2944, 0.5514, 0.1348], ["O", "4e", 0.3772, 0.6823, 0.5399]], "relaxed_in": "r²SCAN", "starting_structure": "a calculated one from the Materials Project"}, "values": {"electron_frohlich_coupling": 2.3, "electron_polaron_binding_meV": 168, "electron_polaron_mass_m_e": 0.86, "hole_frohlich_coupling": 5.07, "hole_polaron_binding_meV": 388, "hole_polaron_mass_m_e": 14, "mean_longitudinal_polar_phonon_meV": 71}, "ground_state": {"method": "r²SCAN", "program": "dft", "energy_above_hull_meV_per_atom": 0, "magnetic_order": "none"}, "notes_on_the_results": {"notes": ["ε∞ is 3.09 and ε₀ is 9.18, and 1/ε∞ − 1/ε₀, as a mean over directions, is 0.215. The longitudinal polar modes that screen most lie between 37 and 138 meV. One mean stands for them only roughly.", "Electrons, at Γ: the conductivity mass is 0.55, and α uses ⟨√m⟩² = 0.55. Summed over the polar modes, α is 2.30, and with a mean phonon of 71 meV the length √(ħ/2mω) is 9.9 Å. The polaron is bound by 168 meV, and its mass is 0.86.", "Holes, at the zone-boundary point k = (0.5, 0, 0): the conductivity mass is 2.8, and α uses ⟨√m⟩² = 2.7. Summed over the polar modes, α is 5.07, and with a mean phonon of 71 meV the length √(ħ/2mω) is 4.5 Å. The polaron is bound by 388 meV, and its mass is 14. So heavy a carrier, with so short a length, may really be a small polaron, which this model doesn't describe. Another valley, 0.06 eV further from the gap, is left out."]}, "run_times": {"this_property": ["r²SCAN DFPT Γ-point phonons, permittivity and Born charges with their ground state (22 atoms, 40 k-points): 9.4 min on 16 vCPUs (AMD EPYC).", "r²SCAN single point with band energies, 2 runs (22 atoms, 40 k-points, bands at 105 k-points): 15 to 18 s each on 16 vCPUs (AMD EPYC).", "r²SCAN single point with band energies, 2 runs (22 atoms, 40 k-points, bands at 5 k-points): 8 to 13 s each on 4 vCPUs.", "Together these used 2.7 vCPU-hours."]}}